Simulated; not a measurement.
{"material": "amorphous Si₄₁Se₅₉", "nominal_atomic_percent": {"Se": 59.0, "Si": 41.0}, "how_its_cells_were_made": "A learned potential (a NEP) cooled 6 melts of about 100 atoms (starting temperature 1200 K) at 0.7 K/ps, under 0.3 GPa, and another, PET-MAD, annealed them. VASP, in r²SCAN+rVV10 without spin, then relaxed each glass's atoms and volume at 0 K. The melts were cooled under a load, which was chosen to bring six trial glasses near their measured densities. So fast a quench leaves more disorder than a real glass has, and the composition may really crystallise or unmix.", "cell": "Number 3 of 6. One cell's values scatter about the glass's.", "atoms_in_the_cell": {"Se": 59, "Si": 41}, "structure": {"method": "A learned potential's quench, last relaxed in r²SCAN+rVV10 by our DFT code.", "cubic_cell_side_angstrom": 14.195, "positions_angstrom": {"Se": [[4.22, 5.31, 13.99], [10.73, 7.96, 7.24], [0.94, 5.91, 0.78], [10.47, 12.54, 12.26], [6.28, 7.56, 5.39], [10.15, 3.46, 10.66], [4.79, 2.78, 7.37], [8.41, 10.18, 10.04], [3.88, 8.33, 7.81], [8.25, 1.51, 13.17], [13.7, 14.0, 10.78], [9.59, 9.83, 3.74], [7.81, 14.04, 9.72], [9.42, 12.76, 6.49], [13.35, 3.46, 8.47], [5.06, 8.73, 0.22], [1.82, 11.06, 8.42], [6.31, 0.14, 5.34], [2.74, 13.2, 5.9], [13.2, 8.79, 12.89], [3.28, 0.14, 9.83], [4.11, 0.17, 13.95], [12.39, 7.41, 3.25], [6.56, 12.08, 12.65], [12.16, 10.95, 1.65], [10.05, 2.0, 2.28], [11.24, 6.4, 0.22], [2.94, 11.17, 11.98], [2.16, 7.7, 11.92], [1.34, 2.44, 12.23], [9.03, 5.68, 5.09], [13.91, 7.57, 8.79], [5.7, 1.94, 1.93], [3.58, 4.54, 3.32], [8.01, 5.98, 12.85], [4.47, 12.31, 2.63], [9.04, 9.57, 14.09], [1.61, 9.32, 1.23], [8.84, 12.76, 1.29], [13.35, 10.25, 5.12], [12.27, 10.61, 9.6], [5.59, 7.42, 11.07], [10.52, 7.37, 10.77], [5.28, 11.31, 9.13], [1.92, 1.19, 2.75], [5.99, 11.0, 5.62], [6.82, 6.65, 2.15], [11.39, 0.53, 8.55], [1.1, 2.0, 6.23], [12.04, 1.8, 13.61], [13.56, 5.3, 11.68], [3.01, 9.39, 4.36], [6.85, 5.7, 8.53], [12.1, 0.71, 4.88], [3.02, 5.17, 9.22], [1.14, 12.72, 0.64], [13.45, 3.69, 3.13], [5.51, 3.53, 11.31], [9.04, 2.39, 6.46]], "Si": [[9.64, 4.86, 14.06], [9.87, 10.76, 1.67], [3.18, 11.99, 9.81], [13.37, 1.86, 11.73], [10.5, 3.92, 5.58], [8.82, 3.88, 1.79], [12.41, 3.64, 10.54], [4.19, 7.4, 12.82], [3.77, 4.81, 7.06], [1.79, 7.42, 4.48], [8.67, 11.73, 13.44], [11.84, 8.43, 9.2], [10.14, 2.87, 12.89], [1.64, 0.33, 11.39], [12.78, 6.98, 6.88], [2.96, 13.71, 1.61], [2.18, 7.29, 2.16], [2.7, 1.07, 4.88], [4.88, 1.9, 5.29], [9.7, 13.21, 8.74], [5.26, 6.6, 7.15], [7.55, 4.87, 3.45], [7.18, 2.9, 0.48], [11.51, 2.69, 3.89], [2.31, 5.22, 5.21], [12.08, 6.88, 12.35], [10.48, 0.58, 6.48], [12.59, 4.64, 6.65], [11.87, 9.64, 3.48], [7.0, 12.0, 10.4], [4.7, 9.15, 5.84], [0.88, 7.89, 13.81], [10.26, 11.49, 10.21], [13.75, 7.99, 5.0], [6.33, 4.51, 13.21], [4.71, 12.75, 4.87], [5.18, 5.41, 10.05], [4.55, 6.9, 1.6], [0.25, 3.9, 5.22], [5.62, 3.42, 3.7], [2.44, 13.1, 13.0]]}}, "density": {"method": "The volume that VASP's r²SCAN+rVV10 gave after the learned potential's quench.", "known_error": "It was about 4% under the measured density in 32 chalcogenide glasses and films.", "g_per_cm3": 3.37}, "thermal_conductivity": {"method": "Calculated by the harmonic theory of Allen and Feldman, in r²SCAN+rVV10 without spin, by our plane-wave PAW DFT code. That relaxed the cell's atoms again at its volume, to 0.003 eV/Å, and found its force constants by perturbation theory, at 300 eV and Γ. They were interpolated to 4×4×4 wavevectors, with the long-ranged forces of the Born charges. A mode's diffusivity sums its couplings to the others by the heat flux, and we gave that sum's delta function a Gaussian's standard deviation of 0.55 meV, which is four spacings of the lower half of the modes. The modes have Bose–Einstein statistics, and the structure is frozen at every temperature. Anharmonicity, the long free paths of sound waves, any electrons' heat and a film's interfaces are left out.", "known_error": "It usually reads low, and it failed its check on changes. For about 35 chalcogenide glasses and films at room temperature, it gave a median of about 0.75 of the measured value, and 0.6 to 1.15 for eight in ten. Most bulk selenides read about 0.7, as did Ge₂Sb₂Te₅, the best-measured film, while one laboratory's films and two Te-rich glasses mostly read high. It followed the changes among bulk Ge–Ga–Se glasses, but among like tellurides it did worse than assuming none. Other temperatures are unchecked, and many such glasses soften or crystallise below 600 K.", "at_300_k_w_per_m_k": 0.192, "along_x_y_and_z_at_300_k_w_per_m_k": [0.183, 0.161, 0.231], "by_temperature_w_per_m_k": {"100 K": 0.151, "150 K": 0.17, "200 K": 0.181, "250 K": 0.187, "300 K": 0.192, "400 K": 0.197, "500 K": 0.199, "600 K": 0.2}}, "dielectric_response": {"method": "Perturbation theory in r²SCAN+rVV10 by our DFT code, on one shifted k-point, with the ions' part from the harmonic modes at Γ. One soft mode can dominate that part in a cell.", "known_error": "These weren't checked against measurements, and defect levels in a quenched cell's gap can inflate them. In 99 chalcogenide cells the electronic constant was a median 6% above that of a method in VASP, and the static one 9%.", "electronic_dielectric_constant": 5.58, "static_dielectric_constant": 7.34, "mean_born_charges_e": {"Se": -1.23, "Si": 1.77}}, "run_times": ["r²SCAN+rVV10 relaxation, perturbation theory with a field and Allen–Feldman sums in our DFT code (100 atoms): 519 s on 16 vCPUs (AMD EPYC)."]}